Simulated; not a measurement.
{"formula": "Cu5SnP", "space_group": "P4/mmm", "property": "optical response and colour of a metal", "method": {"name": "r²SCAN", "program": "dft", "known_error": "In our tests on 21 metals, its reflectance near 633 nm missed the measured one by 4 percentage points in the median, but by 19 to 28 in copper, TiN and AuAl₂, and in an earlier test by 38 in VN."}, "notes": ["The spectrum is that of independent particles, without local fields or spin–orbit coupling. The free electrons' damping isn't calculated, but taken as 0.1 eV. The transitions between bands are smeared by 0.1 eV, and their lifetimes, which would smooth peaks and dips, are left out.", "A reflectance is a flat surface's at normal incidence, and the colour is that of its mirror reflection in daylight. They and ε are means over polarisations. The film is free-standing and has that mean ε, and the sunlight is AM1.5G. The sphere is far smaller than the wavelength, and a value for a range is a mean over photon energy. The dip is the lowest clear local minimum from 390 to 750 nm, and its place is only rough.", "r²SCAN puts the filled d bands of Cu too high, so any transitions from them begin too low, in a true metal by some tenths of an eV.", "The lowest plasmon is taken as the first energy at which ε₁ rises through zero with an ε₂ under 2, or under 5 if that zero is sharp. The strongest peak of energy loss can lie far higher. Over 8 eV ε₁ often grazes zero, so the plasmon can be many eV wide, and another zero could have counted. Its energy hasn't been tested against measurement.", "The remaining notes are on the crystal's structure and ground state.", "r²SCAN puts grey tin, the reference for Sn, about 0.1 eV per atom too far below white tin, the metal (against the real difference in Mehl et al., arXiv:2010.07168). So a metal's formation energy can be about 0.1 eV too high for each Sn atom, as our fit to measured intermetallics also finds, with a wide scatter. That changes its energy above the hull only where elemental Sn is a competing phase."], "values": {"unscreened_plasma_energy_of_free_electrons_eV": 5.66, "least_unscreened_plasma_energy_over_polarisations_eV": 5.24, "polarisation_of_plasmon_and_onset": "across c", "lowest_plasmon_eV": 15.5, "interband_onset_eV": null, "reflectance_percent": {"450 nm": 44, "550 nm": 43, "633 nm": 42, "650 nm": 42}, "permittivity_at_633_nm": {"ε1": 2.1, "ε2": 12}, "dip_in_reflectance": {"wavelength_nm": 630, "reflectance_percent": 42}, "interband_ε2": {"0.5 eV": 52, "0.75 eV": 35, "1 eV": 21, "1.25 eV": 13, "1.5 eV": 13, "2 eV": 12, "3 eV": 17, "5 eV": 7.4}, "colour_CIELAB": {"L*": 72, "a*": -1, "b*": -2, "C*": 2}, "sunlight_absorbed_by_an_opaque_piece_percent": 42, "daylight_through_a_10_nm_film_percent": 32, "width_of_hyperbolic_range_eV": 0.0, "absorption_of_a_small_sphere_in_water_um2_per_um3": {"400 to 700 nm": 14, "700 to 1350 nm": 8.5}, "mean_interband_ε2_from_800_to_2500_nm": 26}, "structure": {"cell": {"a": 3.926, "c": 6.275}, "sites": [["Cu", "1a", 0, 0, 0], ["Cu", "4i", 0, 0.5, 0.2944], ["Sn", "1c", 0.5, 0.5, 0], ["P", "1b", 0, 0, 0.5]], "relaxed_in": "r²SCAN", "starting_structure": "a calculated one from the Open Quantum Materials Database"}, "ground_state": {"method": "r²SCAN", "program": "dft", "energy_above_hull_meV_per_atom": 43, "magnetic_order": "none"}, "notes_on_the_results": {"notes": ["The free electrons' plasma energy is 5.66 eV (5.9 across c and 5.2 along c). The plasmon is given for light polarised across c, where the crystal conducts best. That polarisation's ε₁ first rises through zero at 1.77 eV, but with an ε₂ of 9.2 that is too damped to count as a plasmon. The lowest zero that is sharp, or has little loss, is the plasmon at 15.50 eV.", "Up to 8 eV, the mean ε₂ of the transitions between bands has local peaks of 56 at 0.6 eV and 19 at 3.2 eV. For light polarised across c, the ε₂ of the transitions between bands is already over 1 at 0.3 eV, the lowest energy that is looked at, so no onset is given. A clear window, in which it stays under 1 just above the plasmon, is looked for only where the plasmon lies under 5 eV.", "At 633 nm, by axis, ε is 3.5 + 10i across c and −0.57 + 15i along c. Depending on the polarisation, it reflects 38% across c and 50% along c, a contrast of 12 points.", "Between 0.5 and 5 eV, a small sphere of it in water absorbs with its most prominent peak at 1.69 eV, where its cross-section for each volume is 16 μm² per μm³ and ε is −1.7 + 9.2i for the polarisation that absorbs most. By 5 eV that cross-section has risen further, to 68. The sphere's plasmon needs ε₁ near −3.5 and a small ε₂.", "From 2.92 eV to 3.27 eV, ε₁ is negative for one polarisation and positive for another, and that is the widest of several such stretches. But to count as hyperbolic it has to be larger in size than ε₂ in both, and no such range is 0.05 eV wide. Within that stretch it comes nearest at 3.15 eV, where ε is 3.3 + 20i across c and −3.1 + 18i along c."]}, "run_times": {"this_property": ["r²SCAN single point with independent-particle optics (7 atoms, 640 k-points, 320-point k-mesh for the optics, 89 bands, k·p interpolation between the k-points): 48 s on 4 vCPUs (AMD EPYC)."]}}